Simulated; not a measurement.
{"formula": "Na5Al3F14", "space_group": "P4/mnc", "property": "effective masses", "method": {"name": "r²SCAN without spin–orbit coupling or phonons, as the bare bands' conductivity masses, averaged over each edge's carriers at 300 K", "program": "The DFT code and BoltzTraP2 26.3.1", "known_error": "We have no test on bands as narrow as its holes', whose masses depend strongly on the functional, and whose real carriers often hop as small polarons, while in our tests the electrons' masses of 12 semiconductors were 8% off HSE06's."}, "notes": ["A carrier's mass is the harmonic mean over directions.", "The distance to the next band is the least at one k-point, among the states within 0.1 eV of the edge.", "Values are capped at 50 mₑ. A heavier mass is only rough, and the interpolation's noise can make it far too light.", "The remaining notes are on the crystal's structure and ground state.", "The gap of a halide in r²SCAN is typically 25 to 35% too narrow, by our tests."], "structure": {"cell": {"a": 6.952, "c": 10.375}, "sites": [["Na", "2a", 0, 0, 0], ["Na", "8g", 0.2199, 0.7199, 0.25], ["Al", "2b", 0, 0, 0.5], ["Al", "4c", 0, 0.5, 0], ["F", "4e", 0, 0, 0.3272], ["F", "8h", 0.2522, 0.5735, 0], ["F", "16i", 0.0413, 0.3197, 0.1207]], "relaxed_in": "r²SCAN", "starting_structure": "a measured one from the Crystallography Open Database"}, "values": {"electron_mass_mₑ": 0.57, "electron_masses_by_direction_mₑ": {"in the ab plane": 0.57, "along c": 0.58}, "electron_density_of_states_mass_mₑ": 0.57, "effective_density_of_conduction_states_at_300_K_per_cm3": 1.1e+19, "conduction_bottom_at": "Γ", "distance_to_the_next_conduction_band_eV": 1.49, "hole_mass_mₑ": 11, "hole_masses_by_direction_mₑ": {"in the ab plane": "over 50", "along c": 4.2}, "hole_density_of_states_mass_mₑ": 17, "effective_density_of_valence_states_at_300_K_per_cm3": 1.7e+21, "valence_top_at": "M", "distance_to_the_next_valence_band_eV": 0.0}, "ground_state": {"method": "r²SCAN", "program": "dft", "energy_above_hull_meV_per_atom": 0, "magnetic_order": "none"}, "notes_on_the_results": {"notes": ["Holes, whose edge lies at M: 57 mₑ in the ab plane and 4.20 along c, with a harmonic mean of 11.0. Their density-of-states mass, with all bands and valleys, is 16.8 mₑ. Two bands meet at the edge, to within 5 meV."]}, "run_times": {"this_property": ["r²SCAN single point with band energies, 5 runs (44 atoms, 36 k-points): from 12 s (bands at 18 k-points) to 60 s (bands at 320 k-points) on 16 vCPUs (AMD EPYC), summing to 3.0 min.", "BoltzTraP2, band interpolation and Boltzmann transport (44 atoms, 11 bands, 157 irreducible k-points): 4 s on 4 vCPUs (AMD EPYC).", "Together these used 48 vCPU-minutes."]}}